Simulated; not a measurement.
{"formula": "Y2Ag3SnS6", "space_group": "C2/m", "property": "relaxed structure and formation energy", "method": {"name": "r²SCAN", "program": "dft", "known_error": "On compounds other than oxides and halides in our tests, it missed measured formation enthalpies by 0.06 eV per atom and volumes by 1.6% on average. Its competing phases and elements may have used any of our builds. Put on one zero, their energies agreed within 0.13 meV per atom in nine of ten, but about one magnetic run in fifty ended in another state."}, "notes": ["The values with spin–orbit coupling rest on a further run, with no atom moved. All the others leave it out.", "The hull is built from a list of measured and predicted phases of these elements, in the same method. Most of those were relaxed by a learned potential and then loosely by DFT, which in a few left the potential's cell as it was.", "In our tests the cohesive energies of 22 transition metals missed by 0.4 eV per atom on average, and a compound carries its elements' errors in proportion.", "The states at the Fermi level are averaged over about 0.1 eV.", "A label such as Ag1 counts that element's sites, in the structure's order.", "The formation energy is relative to fcc Ag, hcp Y (ferromagnetic in r²SCAN, unlike the real metal; the moments lower that metal by about 40 meV per Y atom), grey Sn and orthorhombic S₈.", "Our list of phases has no other structure of this formula, so none was compared."], "structure": {"cell": {"a": 17.397, "b": 3.932, "c": 7.583, "beta": 100.49}, "sites": [["Ag", "2a", 0, 0, 0], ["Ag", "4i", 0.3237, 0, 0.6627], ["Y", "4i", 0.3349, 0, 0.1642], ["Sn", "2c", 0, 0, 0.5], ["S", "4i", 0.1596, 0, 0.5813], ["S", "4i", 0.1736, 0, 0.0879], ["S", "4i", 0.4973, 0, 0.2442]], "relaxed_in": "r²SCAN", "before_relaxation": {"source": "a calculated one from the Alexandria database", "space_group": "C2/m", "cell": {"a": 17.982, "b": 3.936, "c": 7.519, "beta": 100.66}, "sites": [["Ag", "2a", 0, 0, 0], ["Ag", "4i", 0.3115, 0, 0.6571], ["Y", "4i", 0.3335, 0, 0.1648], ["Sn", "2c", 0, 0, 0.5], ["S", "4i", 0.1564, 0, 0.5756], ["S", "4i", 0.1763, 0, 0.0909], ["S", "4i", 0.492, 0, 0.2374]]}}, "values": {"formation_energy_eV_per_atom": -1.114, "energy_above_hull_meV_per_atom": 53, "cohesive_energy_eV_per_atom": 4.27, "band_gap_eV": 0.0, "states_at_fermi_level_per_eV_per_atom": 0.17, "unenhanced_sommerfeld_coefficient_mJ_per_K2_per_mol_of_atoms": 0.41, "density_g_per_cm3": 5.29, "volume_Å3_per_atom": 21.25, "magnetic_order": "none", "formation_energy_with_spin_orbit_eV_per_atom": -1.11, "band_gap_with_spin_orbit_eV": 0.0, "states_at_fermi_level_with_spin_orbit_per_eV_per_atom": 0.17, "dimensions_of_bonding": 3, "is_polar": false, "nearest_neighbours_Å": {"Ag–S": 2.71, "Sn–S": 2.73, "Y–S": 2.73}, "neighbours": {"Ag1 and Ag2": "6 S at 2.71 to 3.07 Å [AgS₆ octahedron, uneven bonds, angles 86 to 95°]", "Y": "6 S at 2.73 to 2.78 Å [YS₆ octahedron, angles 86 to 94°]", "Sn": "6 S (2 at 2.73 and 4 at 2.76 Å) [SnS₆ octahedron]", "S1": "1 Sn at 2.73 Å, 2 Y at 2.74 Å and 3 Ag (2 at 2.75 and 1 at 2.81 Å)", "S2": "3 Ag (2 at 2.72 and 1 at 2.97 Å) and 3 Y (2 at 2.73 and 1 at 2.76 Å)", "S3": "3 Ag (2 at 2.71 and 1 at 3.07 Å), 2 Sn at 2.76 Å and 1 Y at 2.78 Å"}, "shortest_distances_of_other_pairs_Å": {"Ag–Ag": 3.77, "Ag–Y": 3.77, "Ag–Sn": 3.79, "Y–Y": 3.93, "Sn–Sn": 3.93, "Y–Sn": 3.99}, "lowest_mixture_of_other_formulas": [{"formula": "YAgS2", "space_group": "Pnma", "share_of_atoms": 0.667, "formation_energy_eV_per_atom": -1.566, "structure_is_by_analogy": true}, {"formula": "SnS2", "space_group": "P-3m1", "share_of_atoms": 0.25, "formation_energy_eV_per_atom": -0.492, "structure_is_from": "the Materials Project"}, {"formula": "Ag", "share_of_atoms": 0.083}], "energy_above_that_mixture_meV_per_atom": 53}, "notes_on_the_results": {"notes": ["DFT reaches this structure both by itself and after a learned potential has taken the relaxation's first steps. No distortion of lower symmetry was looked for, except any that an order of spins or orbitals brings, so the crystal may be unstable against one.", "Through its 6 S, Ag1 shares edges with 6 Ag, 4 Y and 2 Sn, and corners with 2 Y and 4 Sn. Through its 6 S, Ag2 shares edges with 6 Ag, 4 Y and 2 Sn, and corners with 5 Y and 1 Sn. Through its 6 S, Y shares edges with 6 Ag, 4 Y and 2 Sn, and corners with 6 Ag. Through its 6 S, Sn shares edges with 6 Ag, 4 Y and 2 Sn, and corners with 6 Ag.", "No lower state came from starting with parallel spins.", "Its Fermi level lies about 0.9 eV below a gap of about 0.9 eV, with 1 hole between them for every 12 atoms."]}, "run_times": {"relaxation_and_ground_state": ["The learned potential PET-MAD, first guess at the structure, which DFT may not use (12 atoms): 16 s on 4 vCPUs (AMD EPYC).", "r²SCAN single point, 3 runs (12 atoms): from 13 s (36 k-points, spin-polarised) to 15 s (144 k-points, light settings) on 4 vCPUs (AMD EPYC), summing to 42 s.", "r²SCAN single point, 3 runs (12 atoms): from 8 s (144 k-points, spin-polarised, light settings) to 13 s (392 k-points) on 16 vCPUs (AMD EPYC), summing to 31 s.", "r²SCAN relaxation, 2 runs (12 atoms, 6 steps): 10 s (60 k-points) and 15 s (160 k-points) on 16 vCPUs (AMD EPYC).", "r²SCAN single point with band energies (12 atoms, 200 k-points, bands at 282 k-points): 14 s on 16 vCPUs (AMD EPYC).", "r²SCAN single point with density of states (12 atoms, 80 k-points, 640-point k-mesh for the density of states): 12 s on 16 vCPUs (AMD EPYC).", "r²SCAN+SOC single point with density of states (12 atoms, 80 k-points, 640-point k-mesh for the density of states): 36 s on 16 vCPUs (AMD EPYC).", "Together these used 35 vCPU-minutes."]}}